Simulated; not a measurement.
{"formula": "Ag2TaF8", "space_group": "C2/m", "property": "magnetic moments under pressure", "method": {"name": "r²SCAN+rVV10, from cells of slightly less and more volume with the shape and atoms relaxed, at 0 K", "program": "dft", "known_error": "In our tests of r²SCAN on three strongly magnetic metals, the net moment's fall with pressure was within 12% of the measured one in two of them, but three times too small in YFe₂, and in 29 crystals whose d ln m/d ln V was 1 or more, another meta-GGA found no magnetic order in half, and typically differed by a factor of two in the rest."}, "notes": ["The values leave out spin–orbit coupling.", "The remaining notes are on the crystal's structure and ground state.", "Without a U, r²SCAN+rVV10 can turn an insulating oxide or halide with moments into a metal.", "r²SCAN+rVV10 can give a metal moments that are too large, or that the real one lacks, and can choose the wrong order."], "caution": "Some of these results are doubtful; see the notes after them.", "values": {"log_moment_slope_with_log_volume": 0.15, "hydrostatic_bulk_modulus_GPa": 41.4}, "structure": {"cell": {"a": 9.529, "b": 7.672, "c": 4.452, "beta": 104.98}, "sites": [["Ag", "4i", 0.3638, 0, 0.6791], ["Ta", "2a", 0, 0, 0], ["F", "4i", 0.1257, 0, 0.7311], ["F", "4i", 0.3922, 0, 0.1993], ["F", "8j", 0.1191, 0.1776, 0.2368]], "relaxed_in": "r²SCAN+rVV10", "starting_structure": "a calculated one from the Alexandria database"}, "ground_state": {"method": "r²SCAN+rVV10", "program": "dft", "energy_above_hull_meV_per_atom": 41, "magnetic_order": "ferromagnetic", "kind_of_order_is_decided_in_this_method": false}, "notes_on_the_results": {"notes": ["With 2% less and more volume (steps of 0.02 in ln V), and the shape and atoms relaxed, in the same magnetic order, the pressure changes by +0.91 and −0.75 GPa, which is a bulk modulus of 41.4 GPa. Each 1% of volume changes a by 0.26%, b by 0.43% and c by 0.16%, and the angles too.", "The integral of the spin density's size, which is 0.10 μB per atom, changes by −0.29% when squeezed and by +0.31% when stretched, so d ln m/d ln V is 0.15. The net moment doesn't change.", "Its elastic constants didn't settle whether the structure is mechanically stable, and these results are for it with its symmetry kept.", "The remaining notes are on the crystal's structure and ground state.", "The magnetic order is undecided, since the lowest states are too close to rank with confidence.", "The ground state's Fermi level lies about 0.5 eV below a gap of about 2.8 eV, with 1 hole between them for every 11 atoms."]}, "run_times": {"this_property": ["r²SCAN+rVV10 relaxation in a fixed cell, 9 runs (11 atoms, 640 k-points, spin-polarised): from 30 s (2 steps) to 63 s (5 steps) on 16 vCPUs (AMD EPYC), summing to 6.4 min."]}}